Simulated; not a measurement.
{"formula": "CaGe4O9", "space_group": "C2", "property": "point defect", "of": {"defect": "interstitial Ge"}, "method": {"name": "DD-RSH-CAM supercell at one k-point, with the atoms held where r²SCAN left them after a search in PBEsol, and corrected for its size", "program": "VASP 6.6.1, with our DFT code for the band gap and the permittivities, and pydefect 0.10.1 for the correction", "known_error": "This sort of defect wasn't checked systematically, but donors' levels deeper than 0.1 eV were 0.4 eV from measured ones on average, and anion vacancies' 0.2 eV."}, "notes": ["Charges from +4 to −2 were calculated, in a supercell of 70 atoms whose images lie 10.1 Å apart. There, at one mean-value k-point, away from Γ, VASP relaxed 27 defect structures with PBEsol, and then, with r²SCAN, the best at each charge that the defect held. A relaxation stops, often at its first step in the second functional, once it is predicted to gain under 4 meV more in the first or 8 meV in the second, and that gain is counted. One that runs out of steps may have up to 50 meV left. The size correction (after Kumagai and Oba) uses a static permittivity of 11.2 to 12.0 by axis.", "Each charge's spin was chosen at a k-point that splits degenerate levels, and in PBEsol unless another came close there, so a higher one may be the true one. Only its likeliest places were calculated, so a lower one may have been missed. Only the nearest neighbours are listed, so longer bonds may be left out.", "In our tests on nine oxides of Zn, Cd or main-group metals, DD-RSH-CAM's gap was always wider than the measured one, by 0.7 eV on average. So this gap may be too wide, and levels may lie nearer one edge or both than is given.", "The remaining notes are on the crystal's structure and ground state.", "The gap in r²SCAN is typically 20 to 30% too narrow, by our tests."], "caution": "Some of these results are doubtful; see the notes after them.", "structure": {"cell": {"a": 7.208, "b": 11.119, "c": 4.715, "beta": 116.13}, "sites": [["Ca", "2a", 0, 0, 0], ["Ge", "2a", 0, 0.6865, 0], ["Ge", "2b", 0, 0.5105, 0.5], ["Ge", "4c", 0.2249, 0.286, 0.3173], ["O", "2a", 0, 0.2295, 0], ["O", "4c", 0.1051, 0.8168, 0.8467], ["O", "4c", 0.1441, 0.5718, 0.8755], ["O", "4c", 0.2017, 0.4211, 0.4918], ["O", "4c", 0.2218, 0.6731, 0.4023]], "relaxed_in": "r²SCAN", "starting_structure": "a calculated one from the Open Quantum Materials Database"}, "values": {"host_band_gap_eV": 7.14, "stable_charges": null, "transition_levels": [{"charges": "+4/+2", "above_valence_band_eV": 3.0, "below_conduction_band_eV": 4.14}, {"charges": "+2/+1", "above_valence_band_eV": 5.41, "below_conduction_band_eV": 1.74}, {"charges": "+1/-2", "above_valence_band_eV": null, "below_conduction_band_eV": null}]}, "ground_state": {"method": "r²SCAN", "program": "our DFT code", "energy_above_hull_meV_per_atom": 27, "magnetic_order": "none"}, "notes_on_the_results": {"notes": ["VASP then ran DD-RSH-CAM on seven of the defect's structures and on the perfect cell, with the atoms held. Those are the states that were stable in r²SCAN or might become so, and the hybrid hasn't tested any other charge. The valence-band top is the perfect cell's highest level, moved by r²SCAN's step from its k-point to the true top, and the gap of 7.1 eV is DD-RSH-CAM's by our DFT code. DD-RSH-CAM's share of exact exchange falls from 100% at short range to 30% at long range, which is the inverse of the crystal's electronic permittivity, and is half way between at 0.3 Å.", "The study in r²SCAN has these doubts. The closed shell at a charge of 0 came out unstable beside a stable open one, from whose structure it wasn't started. So a lower form or spin of it may have been missed, and its energy and levels aren't settled. The hybrid ran only on its structures, so a level beside a charge of 0 isn't settled here either.", "As the Fermi level rises through the gap, the defect's charge seems to go from +4 to +2, then +1, then −2. (+4/+2) lies 3.00 eV above the valence-band top and 4.14 eV below the conduction-band bottom. It takes more than one electron at once (negative U), and there the charge +3 lies 0.60 eV higher. (+2/+1) lies 5.41 eV above the valence-band top and 1.74 eV below the conduction-band bottom. (+1/−2) isn't settled, and came out 6.29 eV above the valence-band top and 0.85 eV below the conduction-band bottom. It takes more than one electron at once (negative U), and there the charge 0 lies 0.54 eV higher and −1 lies 0.02 eV higher.", "Counting from the valence-band top, the study from r²SCAN's energies, in HSE06's gap of 5.2 eV, has (+4/+2) at 1.53 eV; (+2/+1) at 4.12 eV; (+1/−2) at 4.59 eV. That puts (+4/+2) 3.63 eV, (+2/+1) 1.04 eV and (+1/−2) 0.58 eV below HSE06's conduction-band bottom. Not all of that study's levels are settled.", "At a charge of +2, it has 3 O at 1.97 to 2.14 Å, and one Ca atom has moved 1.5 Å away from it. At a charge of +1, with one unpaired electron and 72% of the atoms' spin on one Ge, it has 2 O at 2.08 Å. At a charge of +4, it has 5 O at 1.82 to 1.88 Å. At a charge of −2, it has 2 O at 2.33 Å and 2 Ge at 2.48 Å, and 2 O atoms have moved 0.7 Å away from it.", "At a charge of −1, DD-RSH-CAM leaves a force of 1.0 eV/Å, net of any in the perfect cell, on an atom of a localised state that misses being stable by 0.02 eV, so that state might gain up to some tenths of an eV by relaxing.", "At a charge of +2 and −2 at least one starting structure didn't settle, or rearranged the whole cell, and is left out."]}, "run_times": {"this_property": ["Our DFT code, r²SCAN DFPT permittivity and Born charges with their ground state (14 atoms, 60 k-points, further k-points of its own for the field's response): 13 s on 16 vCPUs (AMD EPYC).", "Our DFT code, RPA@r²SCAN dielectric matrix at one q-point with its ground state (14 atoms, 4 k-points, 708 empty bands, 150 eV screening cutoff): 21 s on 16 vCPUs (AMD EPYC).", "Our DFT code, DD-RSH-CAM single point (14 atoms, 36 k-points): 42 s on 16 vCPUs (AMD EPYC).", "Our DFT code, DD-RSH-CAM's screened stand-in single point with band energies (14 atoms, 36 k-points, bands at 3 k-points): 53 s on 16 vCPUs (AMD EPYC).", "Our DFT code, r²SCAN single point (14 atoms, 60 k-points): 13 s on 4 vCPUs (AMD EPYC).", "Our DFT code, HSE06 single point with band energies (14 atoms, 36 k-points, bands at 3 k-points): 48 s on 16 vCPUs (AMD EPYC).", "Our DFT code, r²SCAN single point with band energies (14 atoms, 105 k-points, bands at 4 k-points): 20 s on 4 vCPUs (AMD EPYC).", "Our DFT code, r²SCAN DFPT Γ-point phonons, permittivity and Born charges with their ground state (14 atoms, 60 k-points, further k-points of its own for the field's response): 36 s on 16 vCPUs (AMD EPYC).", "pydefect, finite-size charge corrections, 35 runs: 2 to 3 s each on 4 vCPUs (AMD EPYC), summing to 74 s.", "Its runs, timed or not, include those on the perfect crystal, and the semilocal search for the defect's structures."]}}